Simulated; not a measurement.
{"formula": "V3Ge", "space_group": "Pm-3n", "property": "relaxed structure and ground state", "method": {"name": "optB88-vdW", "program": "VASP 6.6.1", "in_general": "The crystal is relaxed with density functional theory in VASP, a plane-wave PAW code, using optB88-vdW, a nonlocal van der Waals functional, with spin. DFT starts from a learned potential's guess (PET-MAD or PET-OMat) where that lies near the starting structure, and from the starting structure too where the guess goes far. A few collinear magnetic orders are tried wherever a moment survives, and the relaxation keeps the starting symmetry unless such an order lowers it. All this is at 0 K, for perfectly ordered crystals, without zero-point energy, spin–orbit coupling or a Hubbard U. VASP gives the energies, forces and stresses, and our own optimiser moves the atoms and the cell, with the stress corrected for the finite cutoff."}, "structure": {"cell": {"a": 4.751}, "sites": [["V", "6c", 0.25, 0, 0.5], ["Ge", "2a", 0, 0, 0]], "relaxed_in": "optB88-vdW", "starting_structure": "a measured one from the Crystallography Open Database", "before_relaxation": {"space_group": "Pm-3n", "cell": {"a": 4.775}, "sites": [["V", "6c", 0.25, 0, 0.5], ["Ge", "2a", 0, 0, 0]]}}, "values": {"volume_Å3_per_atom": 13.4, "density_g_per_cm3": 6.98, "formation_energy_eV_per_atom": -0.307, "band_gap_eV": 0.0, "magnetic_order": "none"}, "measured": ["Measured at an unlisted temperature: a = 4.775 Å (Soviet Physics - Solid State (New York) 20, 2090, 1978; COD 1538974). The relaxed volume is 1.5% smaller."], "notes_on_the_results": {"notes": ["Relaxed V₃Ge: space group Pm-3n, 8 atoms in the primitive cell, 13.40 Å³ per atom, 6.98 g/cm³", "Neighbours: V has 10 V (2 at 2.38 and 8 at 2.91 Å) and 4 Ge at 2.66 Å. Ge has 12 V at 2.66 Å [icosahedron].", "Formation energy: −0.307 eV per atom, from bcc V (space group Im-3m) and Ge (space group Fd-3m).", "Magnetism: no moments. No lower state came from starting with parallel or opposed spins. The first, coarse run had moments, which died in the relaxation.", "Band gap (optB88-vdW): none, so it is a metal. The density of states at the Fermi level, averaged over about 0.1 eV, is 1.90 per eV per atom."]}, "run_times": {"this_calculation": ["VASP, optB88-vdW single point, 8 runs (8 atoms): from 26 s (256 k-points, light settings) to 1.9 min (256 k-points, spin-polarised, light settings) on 16 vCPUs, summing to 9.2 min.", "VASP, optB88-vdW single point, 3 runs (16 atoms, 128 k-points, spin-polarised, light settings): 2.1 to 4.9 min each on 32 vCPUs, summing to 11 min.", "The learned potential PET-OMat, finite-difference Hessian to precondition DFT's relaxation, 2 runs (8 atoms): 7 to 10 s each on 4 vCPUs (AMD EPYC).", "VASP, optB88-vdW relaxation, 2 runs (8 atoms, 256 k-points, spin-polarised, 3 steps): 2.8 to 3.6 min each on 16 vCPUs (AMD EPYC).", "VASP, optB88-vdW single point with band energies (8 atoms, 500 k-points, bands at 72 k-points): 2.0 min on 16 vCPUs (AMD EPYC).", "Together these used 11 vCPU-hours."]}}